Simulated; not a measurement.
{"formula": "MgZrAuZn", "space_group": "F-43m", "property": "Mössbauer parameters", "of": {"nucleus": "197Au"}, "method": {"name": "r²SCAN", "program": "dft", "known_error": "In our tests on ten salts, and no alloy, its splittings missed the measured ones by 0.4 mm/s on average, and by as much where they were small."}, "notes": ["The parameters are for atoms at rest. They are calculated with harder PAW data than usual. Velocities are for the γ ray of 77.3 keV.", "The line was fitted to shifts from −1.47 to +2.45 mm/s, so one outside that range may be further off.", "The values leave out spin–orbit coupling."], "structure": {"cell": {"a": 6.616}, "sites": [["Mg", "4a", 0, 0, 0], ["Zr", "4b", 0.5, 0.5, 0.5], ["Au", "4c", 0.25, 0.25, 0.25], ["Zn", "4d", 0.75, 0.75, 0.75]], "relaxed_in": "r²SCAN", "starting_structure": "a calculated one from the Alexandria database"}, "values": {"sites": {"Au": {"isomer_shift_mm_per_s": null, "quadrupole_splitting_mm_per_s": 0}}}, "ground_state": {"method": "r²SCAN", "program": "dft", "energy_above_hull_meV_per_atom": 29, "magnetic_order": "none"}, "notes_on_the_results": {"notes": ["At Au the isomer shift comes out as +5.10 mm/s.", "By Löwdin's projections, Au's d orbitals hold 9.61 electrons. These counts move charge from anions to cations, so they compare only between sites with like neighbours, and to about 0.03 electron.", "The isomer shift is against a source in Pt, from the density at the nucleus by a straight line that is fitted to the measured shifts of 12 sites. It misses those by nearly a fifth of their range, so the shift isn't given as a value."]}, "run_times": {"this_property": ["r²SCAN single point with electric field gradients, 2 runs (4 atoms, 800 eV cutoff): 34 s (5,488 k-points) and 64 s (24×24×24 k-mesh) on 4 vCPUs (AMD EPYC).", "r²SCAN single point (4 atoms, 14×14×14 k-mesh): 13 s on 4 vCPUs (AMD EPYC).", "Together these used 7.4 vCPU-minutes."]}}